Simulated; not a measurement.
{"material": "amorphous Hf₅₆Si₃₂Ta₁₂ oxide", "family": "amorphous high-κ oxides", "design": {"base": "Hf", "second": "Si", "second_percent": 32, "third": "Ta", "third_percent": 12, "fourth": null, "fourth_percent": 0, "nitrogen": 0}, "nominal_atomic_percent": {"Hf": 18.3, "O": 67.32, "Si": 10.46, "Ta": 3.92}, "method": "One cell of this glass, which learned potentials quenched from the melt and DFT then relaxed. One cell's values scatter about the glass's. Springs kept the hot anions from pairing. So fast a quench leaves more disorder than a real glass has, and the composition may really crystallise or unmix. VASP then calculated the cells in r²SCAN+rVV10 at one k-point, without spin. A cell counts as relaxed if no force is over 0.15 eV/Å. A learned potential proposes how the ions follow a strain or a field, and directions in which it slides are pinned. That can leave one cell's modulus a fifth too high. The moduli are Voigt's averages, an upper bound. Neighbours are counted within 1.32 times the cation's usual distance to its three nearest anions, and their means are over the cations. The mean bond length averages each kind of bond's median. The formation energy is from the elements' crystals and molecules, whose runs had their own cutoff and k-meshes, with no correction. The electrons' responses are plain r²SCAN's. The spectrum is of independent electrons on a finer mesh, with the empty bands raised by HSE06's shift. Tauc's line is fitted where α is 30,000 to 200,000 per cm, and no gap is given where it ends well below the cells' lowest transitions. The index is at 633 nm, from ε∞ in a finite field, with that spectrum's dispersion.", "check_against_measurements": {"summary": "Against measurements on dense films and bulk glasses of oxides and oxynitrides, this method's mean error, and its root-mean-square error in a change, were: density 1% low and 5% (45 cases); Young's modulus 18% low and 21% (29 cases); index 1% high and 3% (34 cases); dielectric constant κ 3% low and 37% (76 cases); Tauc gap 13% low and 23% (31 cases, and 1 with no value). Over amorphous materials of all sorts, they were 1% high and 2% for 50 bond lengths, and 1% high and 13% for 53 coordination numbers. No formation energy or thermal conductivity was compared.", "properties": {"density": {"bar": "met", "least_change_taken_as_resolved": "12%"}, "Young's modulus": {"bar": "missed, with an error in a change of 21% (23% among films), against a bar of 11% and 64% for predicting no change", "least_change_taken_as_resolved": "26%"}, "refractive index": {"bar": "missed, with an error in a change of 4.1% among films, against a bar of 3.5% and 19% for predicting no change", "least_change_taken_as_resolved": "7%"}, "dielectric constant κ": {"bar": "missed, with an error in a change of 37% (45% among films), against a bar of 15% and 90% for predicting no change", "least_change_taken_as_resolved": "57%"}, "Tauc gap": {"bar": "missed, with an error in a change of 23%, against a bar of 9% and 39% for predicting no change", "least_change_taken_as_resolved": "26%"}, "mean bond length": {"bar": "missed, with an error in a change of 2.7% among films, against a bar of 2% and 22% for predicting no change", "least_change_taken_as_resolved": "4%"}, "mean coordination number": {"bar": "missed, with an error in a change of 13% (15% among films), against a bar of 10% and 69% for predicting no change", "least_change_taken_as_resolved": "17%"}}}, "atoms_in_the_cell": {"Hf": 18, "O": 66, "Si": 10, "Ta": 4}, "density_g_per_cm3": 6.751, "youngs_modulus_gpa": 103.337, "mean_coordination": 5.406, "mean_bond_length_angstrom": 1.972, "formation_energy_ev_per_atom": -3.324, "static_dielectric_constant": 10.863, "refractive_index": 1.891, "tauc_gap_ev": 5.476, "bulk_modulus_gpa": 78.095, "shear_modulus_gpa": 40.383, "electronic_dielectric_constant": 3.484, "hse06_gap_between_levels_at_gamma_ev": 5.373, "failures": [], "structure_from_the_learned_potential": {"cubic_cell_side_angstrom": 10.921, "positions_angstrom": {"Hf": [[9.041, 8.016, 5.756], [8.076, 3.732, 1.656], [7.355, 2.734, 4.735], [3.175, 4.112, 8.657], [3.123, 0.731, 8.677], [10.46, 1.742, 4.1], [9.19, 4.516, 8.87], [6.215, 4.27, 9.868], [2.697, 6.07, 0.965], [0.196, 5.715, 3.069], [4.585, 1.638, 5.788], [4.909, 9.733, 0.085], [4.968, 4.557, 3.946], [0.664, 6.542, 8.582], [9.238, 8.704, 2.535], [0.433, 2.786, 7.773], [0.376, 3.931, 0.249], [4.303, 7.083, 7.743]], "O": [[7.29, 0.969, 3.426], [1.992, 4.854, 10.261], [7.359, 5.016, 8.137], [5.209, 10.455, 1.914], [1.518, 8.555, 8.431], [5.085, 10.918, 4.669], [3.599, 2.192, 1.73], [2.713, 8.736, 3.958], [9.827, 0.226, 2.97], [8.576, 1.85, 1.253], [0.695, 2.443, 5.666], [9.677, 9.635, 8.892], [4.0, 6.258, 4.335], [6.128, 3.187, 0.949], [6.335, 4.465, 5.669], [6.898, 4.355, 3.206], [4.848, 5.226, 8.608], [4.096, 2.428, 7.707], [6.626, 2.427, 9.108], [1.802, 10.824, 7.472], [10.377, 5.732, 10.001], [4.657, 0.1, 7.334], [1.765, 7.353, 10.466], [2.669, 10.163, 10.206], [7.911, 8.714, 7.208], [3.73, 8.131, 6.191], [1.112, 2.15, 0.743], [3.415, 8.367, 1.115], [9.957, 4.669, 1.714], [6.433, 1.833, 6.417], [7.872, 10.105, 1.756], [4.854, 0.557, 9.882], [10.517, 7.66, 7.258], [8.918, 1.35, 5.46], [6.774, 10.006, 9.343], [6.158, 8.371, 0.549], [10.849, 4.839, 7.68], [3.331, 3.343, 4.858], [9.118, 3.095, 3.614], [1.345, 2.036, 3.293], [2.26, 10.917, 2.019], [8.007, 7.753, 9.687], [1.953, 2.332, 9.032], [10.477, 0.868, 7.568], [1.013, 4.812, 4.589], [10.009, 7.25, 3.83], [9.105, 2.959, 7.385], [8.393, 6.122, 5.966], [0.197, 9.068, 1.893], [1.602, 7.011, 2.358], [4.072, 8.277, 9.378], [5.442, 2.557, 4.162], [2.066, 3.864, 6.954], [2.565, 6.076, 7.98], [5.317, 8.408, 3.909], [6.478, 5.938, 0.05], [5.97, 6.811, 6.76], [7.962, 9.041, 4.16], [10.416, 9.696, 5.817], [4.232, 4.75, 1.925], [4.243, 3.588, 10.426], [8.439, 7.352, 1.356], [1.546, 4.705, 1.797], [8.193, 4.13, 10.581], [7.982, 0.402, 7.778], [10.417, 3.033, 9.593]], "Si": [[8.401, 0.625, 2.252], [8.093, 9.114, 8.767], [3.96, 7.866, 4.631], [7.302, 7.317, 0.18], [9.009, 1.373, 7.073], [4.526, 3.327, 1.084], [7.018, 5.617, 6.63], [2.483, 8.625, 9.742], [1.817, 3.656, 5.365], [2.071, 1.621, 1.914]], "Ta": [[6.169, 10.055, 3.472], [2.035, 9.063, 2.25], [0.15, 9.768, 7.535], [6.194, 0.806, 8.373]]}}, "structure_relaxed_by_dft": {"cubic_cell_side_angstrom": 10.906, "positions_angstrom": {"Hf": [[9.043, 8.0, 5.728], [8.072, 3.735, 1.653], [7.344, 2.714, 4.718], [3.179, 4.119, 8.643], [3.112, 0.73, 8.682], [10.438, 1.691, 4.115], [9.181, 4.507, 8.849], [6.217, 4.273, 9.852], [2.716, 6.049, 0.956], [0.206, 5.721, 3.061], [4.572, 1.623, 5.779], [4.93, 9.715, 0.084], [4.959, 4.544, 3.955], [0.674, 6.532, 8.576], [9.253, 8.727, 2.52], [0.444, 2.758, 7.775], [0.366, 3.937, 0.245], [4.295, 7.092, 7.736]], "O": [[7.281, 0.98, 3.405], [1.987, 4.856, 10.235], [7.341, 5.009, 8.124], [5.186, 10.436, 1.92], [1.509, 8.554, 8.42], [5.117, 10.893, 4.691], [3.581, 2.196, 1.722], [2.7, 8.723, 3.947], [9.8, 0.186, 2.953], [8.581, 1.856, 1.233], [0.68, 2.44, 5.66], [9.649, 9.62, 8.891], [3.973, 6.24, 4.351], [6.128, 3.174, 0.953], [6.307, 4.463, 5.665], [6.897, 4.325, 3.216], [4.845, 5.245, 8.61], [4.125, 2.416, 7.72], [6.645, 2.436, 9.112], [1.772, 10.842, 7.471], [10.363, 5.727, 9.99], [4.619, 0.095, 7.333], [1.765, 7.333, 10.442], [2.649, 10.161, 10.207], [7.903, 8.711, 7.176], [3.709, 8.137, 6.19], [1.093, 2.146, 0.742], [3.432, 8.336, 1.088], [9.945, 4.678, 1.72], [6.419, 1.837, 6.421], [7.837, 10.089, 1.738], [4.837, 0.576, 9.883], [10.505, 7.656, 7.236], [8.892, 1.326, 5.461], [6.73, 9.983, 9.33], [6.158, 8.342, 0.568], [10.864, 4.821, 7.68], [3.321, 3.334, 4.846], [9.123, 3.056, 3.6], [1.332, 2.029, 3.299], [2.266, 10.904, 2.015], [7.965, 7.729, 9.649], [1.968, 2.348, 9.037], [10.434, 0.862, 7.574], [1.013, 4.819, 4.589], [10.014, 7.278, 3.827], [9.082, 2.962, 7.364], [8.383, 6.109, 5.951], [0.212, 9.045, 1.846], [1.62, 6.998, 2.343], [4.068, 8.29, 9.363], [5.426, 2.546, 4.161], [2.081, 3.834, 6.943], [2.566, 6.069, 7.95], [5.303, 8.381, 3.898], [6.503, 5.905, 0.099], [5.961, 6.817, 6.751], [7.951, 9.039, 4.149], [10.407, 9.699, 5.791], [4.232, 4.744, 1.923], [4.243, 3.61, 10.414], [8.471, 7.363, 1.339], [1.543, 4.698, 1.787], [8.203, 4.121, 10.562], [7.95, 0.391, 7.786], [10.401, 3.023, 9.573]], "Si": [[8.382, 0.627, 2.224], [8.06, 9.106, 8.742], [3.941, 7.853, 4.629], [7.312, 7.302, 0.188], [8.967, 1.37, 7.076], [4.527, 3.318, 1.082], [7.0, 5.614, 6.618], [2.475, 8.624, 9.735], [1.805, 3.649, 5.355], [2.053, 1.618, 1.912]], "Ta": [[6.176, 10.022, 3.466], [2.05, 9.041, 2.223], [0.13, 9.757, 7.529], [6.159, 0.833, 8.364]]}}, "run_times": ["melt and quench on the learned potential PET-MAD-S 1.6 (with VASP's single points, to correct its pressure), 6 runs (98 to 104 atoms): 3,884 to 8,571 s each on 4 vCPUs (AMD EPYC, Intel Xeon).", "r²SCAN+rVV10 relaxation in VASP, 6 runs (98 to 104 atoms): 307 to 2,239 s each on 16 vCPUs (AMD EPYC, Intel Xeon).", "r²SCAN response to a field in VASP, 4 runs (98 to 101 atoms): 1,579 to 2,528 s each on 16 vCPUs (AMD EPYC).", "r²SCAN+rVV10 force constants in VASP, 4 runs (98 to 101 atoms): 496 to 871 s each on 16 vCPUs (AMD EPYC).", "r²SCAN+rVV10 elastic constants in VASP, 6 runs (98 to 104 atoms): 461 to 1,618 s each on 16 vCPUs (AMD EPYC, Intel Xeon).", "HSE06 levels in VASP, 4 runs (98 to 101 atoms): 136 to 263 s each on 16 vCPUs (AMD EPYC).", "r²SCAN optical spectrum in VASP, 4 runs (98 to 101 atoms): 369 to 816 s each on 16 vCPUs (AMD EPYC, Intel Xeon).", "r²SCAN response to a field in VASP (again, by damped steps, as the Born charges had missed their sum rule) (98 atoms): 3,260 s on 16 vCPUs (AMD EPYC)."]}